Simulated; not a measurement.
{"material": "amorphous Zr₂Al₂O₇", "defect": "Hf in place of Zr", "method": "These results are calculated by density functional theory, in the hybrid HSE06 unless a key names another functional. The film is modelled by 6 periodic cells, with no surface, which were chosen from 8 for a low energy and a wide gap. First the learned potential PET-MAD-S 1.6 quenched them from the melt at about 60 K/ps, with springs to keep hot anions from pairing. r²SCAN then aged each by keeping whichever of over 100 local disturbances lowered it, and r²SCAN+rVV10 relaxed it to zero stress. Plain r²SCAN then relaxed its atoms once more. Each site is a random Zr atom of a cell. The film only relaxes about the defect, and isn't melted or annealed with it, so an impurity that was there during growth may be bonded otherwise. Our plane-wave PAW DFT code relaxed each charge at fixed volume and spin, first in r²SCAN (500 eV) from distorted starts and from the neighbouring charges' structures, and then in HSE06 (450 eV) from the best of those, at Γ. Spin–orbit coupling and zero-point motion are left out. Charged cells have Kumagai and Oba's correction, and vertical levels that of Gake et al., both in our own code, with the film's dielectric constants from perturbation theory in r²SCAN, at Γ in one to three of its cells.", "known_error": "In our tests, mostly on vacancies, H and main-group guests in oxides and nitrides, a site's thermodynamic level in HSE06 moved by 0.05 eV in VASP at the same structures (root mean square), by 0.2 in a cell four times as large, and by 0.2 with 60% more starts, which moved a mean of six sites by 0.1. Most hardly moved, and a few by 1 eV or more. Those starts moved HSE06's vertical levels by 0.4 eV, and formation energies in both HSE06 and r²SCAN by 0.2, apart from two sites in Si₃N₄. Where we compared them, HSE06's gaps of such cells lay from about 1.5 eV under measured ones (SiO₂ and AlN) to about 1 over (Nb₂O₅), so whether a level near an edge is in a real film's gap isn't settled.", "check_against_measurements": "In HSE06, eleven vertical levels in amorphous oxides were 0.9 eV from measured absorption, photoemission and detrapping energies (root mean square), which misses our bar of 0.6, though an absorption also has the attraction that these leave out. The error in a change was 1.2 eV, against 2.1 for predicting none. HSE06's thermodynamic levels in two silicate glasses failed against redox potentials in melts: under 80% of pairs were in order, and changes were worse than predicting none. A melt compensates each charge and these cells don't, and the errors follow the defect's charge, by about 1 eV for each unit.", "definitions": "A level is the Fermi level at which two relaxed charges are equal in energy, whatever barrier lies between them. A vertical level keeps the atoms of its first charge, and has no attraction between electron and hole. Each method's edges are its own highest filled and lowest empty levels of the same cell with nothing added. They can be tail states, and they and the film's own traps can lie on the miscoordinated atoms that a fast quench leaves. U is the level at which a charge gains an electron less that at which it loses one. It is given only at sites where every carrier is on or beside the defect, and the spin on the Hf changes in both steps with no bond between anions made or broken, so its mean needn't be the difference of the mean levels. A carrier counts as spread if under about half of it lies in a sphere of 15 atoms' volume. So small a cell can't hold a shallow, hydrogen-like state. A state with no unpaired electron is spin-restricted. Each method has its own state of each charge, which is the lowest that it found, except that one with a spread carrier has to be 0.7 eV lower to count, and one with a carrier trapped elsewhere 0.5 eV. Charges that weren't tried can be lower, as the film itself can trap further carriers. A bond is any contact within 0.45 Å of the covalent radii's sum that no third atom bridges at over 80°. Formation energies have the Fermi level at the method's own valence edge, and exchange atoms with hcp Hf and ω-Zr. They leave out what the glass itself gained, where undoing the defect shows a gain. If the Hf held all the change, its formal valence would be the charge plus 4. An atom's spin or share is that in its Voronoi cell.", "charges_tried": ["+1", "0", "−1"], "site": "1 of 6", "place_angstrom": [3.94, 3.85, 7.23], "bonds_of_the_Zr_that_was_there_in_r2scan": "O at 2.06, O at 2.12, O at 2.13, O at 2.13, O at 2.17, O at 2.19, O at 2.21 Å", "the_host_cells_atoms_by_number_of_bonds_in_r2scan": {"Al": {"4": 6, "5": 12, "6": 2}, "O": {"3": 49, "4": 20, "5": 1}, "Zr": {"5": 1, "6": 5, "7": 11, "8": 3}}, "structure_before_relaxing_made_from_the_r2scan_host": {"lattice_angstrom": [[10.687, 0.014, -0.02], [0.013, 10.925, -0.003], [-0.019, -0.003, 10.468]], "positions_angstrom": {"Al1": [6.76, 8.61, 7.38], "Al2": [6.93, 5.65, 7.02], "Al3": [1.57, 10.05, 5.78], "Al4": [-0.47, 3.11, 3.59], "Al5": [4.49, 10.68, 9.73], "Al6": [6.2, 10.56, 2.06], "Al7": [4.22, 9.47, 6.69], "Al8": [9.28, 9.75, 7.52], "Al9": [1.66, 5.19, 5.63], "Al10": [7.29, 9.53, 4.71], "Al11": [7.59, 9.87, 10.31], "Al12": [4.49, 6.7, 8.56], "Al13": [7.41, 6.09, 4.16], "Al14": [9.52, 4.32, 1.08], "Al15": [3.92, 2.64, 0.07], "Al16": [1.07, 5.98, 2.55], "Al17": [9.47, 0.79, 5.26], "Al18": [6.32, 3.26, 4.87], "Al19": [4.49, 6.58, 5.16], "Al20": [0.92, 8.93, 2.6], "O21": [3.4, 10.61, 5.44], "O22": [5.0, 8.1, 7.64], "O23": [8.96, 2.8, 2.08], "O24": [4.42, 8.3, 1.84], "O25": [9.03, 2.48, 4.87], "O26": [7.28, 6.44, 2.33], "O27": [1.85, 5.67, 0.85], "O28": [8.64, 0.37, 6.73], "O29": [8.76, 5.89, 5.44], "O30": [1.59, 9.46, 4.12], "O31": [7.3, 7.07, 8.02], "O32": [1.84, 4.18, 7.26], "O33": [-0.1, 4.56, 2.58], "O34": [3.35, 9.39, 9.82], "O35": [4.6, 3.74, 5.22], "O36": [5.9, 10.43, 0.28], "O37": [7.5, 9.87, 8.48], "O38": [0.56, 0.66, 5.73], "O39": [7.86, 1.96, 8.69], "O40": [0.34, 3.85, 5.24], "O41": [8.67, 10.65, 4.12], "O42": [4.57, 6.05, 3.49], "O43": [3.37, 0.95, -0.08], "O44": [6.15, 1.55, 5.48], "O45": [7.76, 4.23, 10.83], "O46": [3.23, 2.04, 6.56], "O47": [9.56, 6.17, 0.76], "O48": [4.72, 6.81, 10.28], "O49": [3.39, 5.73, 6.22], "O50": [5.83, 9.82, 3.61], "O51": [10.38, 10.58, 8.75], "O52": [10.85, 1.46, 3.15], "O53": [6.22, 6.38, 5.51], "O54": [2.86, 2.98, 1.46], "O55": [1.32, 1.43, 8.67], "O56": [3.83, 11.28, 2.9], "O57": [-0.14, 3.57, 10.28], "O58": [8.04, 7.96, 3.96], "O59": [2.02, 7.59, 2.29], "O60": [8.65, 0.41, 0.11], "O61": [5.28, 2.63, 3.27], "O62": [5.44, 5.22, 8.05], "O63": [10.5, 7.3, 3.24], "O64": [6.11, 9.84, 6.15], "O65": [4.06, 8.25, 5.14], "O66": [10.73, 9.19, 6.3], "O67": [0.7, 6.62, 6.08], "O68": [2.1, 5.26, 3.86], "O69": [5.67, 2.58, 10.62], "O70": [5.45, 2.52, 7.94], "O71": [8.13, 8.13, -0.07], "O72": [1.08, 8.46, 9.91], "O73": [8.28, 4.87, 8.16], "O74": [7.13, 3.94, 6.31], "O75": [0.46, 0.96, 0.63], "O76": [10.11, 9.51, 1.95], "O77": [4.85, 10.79, 8.02], "O78": [7.09, 1.13, 2.26], "O79": [2.7, 6.63, 8.82], "O80": [5.02, 4.55, 1.55], "O81": [10.09, 2.78, 7.62], "O82": [0.17, 5.92, 8.7], "O83": [8.25, 8.75, 6.21], "O84": [7.69, 9.65, 1.75], "O85": [3.33, 3.76, 9.31], "O86": [1.99, 10.05, 1.59], "O87": [2.6, 2.41, 3.89], "O88": [2.4, 9.23, 7.21], "O89": [7.17, 4.32, 3.7], "O90": [9.74, 8.08, 8.17], "Zr91": [2.01, 1.23, 2.18], "Zr92": [6.78, 3.53, 9.09], "Zr93": [1.47, 4.69, 9.6], "Zr94": [6.59, 0.8, 7.35], "Zr95": [9.14, 0.49, 2.08], "Zr96": [9.2, 3.98, 6.33], "Zr97": [3.71, 4.08, 3.12], "Zr98": [3.67, 9.29, 3.45], "Zr99": [9.92, 1.6, 9.38], "Zr100": [9.8, 7.68, 5.22], "Zr101": [2.82, 7.72, 0.36], "Zr102": [8.96, 6.59, 9.25], "Zr103": [1.26, 2.2, 6.86], "Zr104": [5.43, 6.49, 1.69], "Zr105": [4.16, 1.43, 4.74], "Zr106": [1.51, 10.52, 9.91], "Zr107": [8.81, 7.86, 1.89], "Zr108": [6.8, 3.1, 1.9], "Zr109": [1.06, 7.73, 7.9], "Hf110": [3.94, 3.85, 7.23]}}, "gap_in_hse06_ev": 5.54, "gap_in_r2scan_ev": 4.32, "levels": [{"charges": "+1/0", "above_valence_edge_in_hse06_ev": 0.99, "below_conduction_edge_in_hse06_ev": 4.55, "above_valence_edge_in_r2scan_ev": 0.25, "notes_on_hse06": ["Here a carrier lies mainly on the film's atoms beyond the defect's first neighbours at charge +1, in a trap that the film has anyway or that the defect made."]}, {"charges": "0/−1", "above_valence_edge_in_hse06_ev": 4.99, "below_conduction_edge_in_hse06_ev": 0.56, "above_valence_edge_in_r2scan_ev": 4.07, "notes_on_hse06": ["Here a carrier lies mainly on the film's atoms beyond the defect's first neighbours at charge −1, in a trap that the film has anyway or that the defect made."]}], "states_in_hse06": [{"charge": "+1", "unpaired_electrons": 1, "carriers": "some trapped elsewhere in the film", "lowest_of_the_charges_tried_at_fermi_levels": "below 0.99 eV", "formation_energy_in_r2scan_ev": -0.47, "correction_included_in_hse06_ev": 0.2, "bonds_of_the_added_Hf": "O at 2.06, O at 2.10, O at 2.12, O at 2.12, O at 2.17, O at 2.18, O at 2.21 Å", "atoms_with_most_spin": [{"atom": "O51", "spin": 0.51, "from_the_added_atom_angstrom": 6.1, "bonds": "Al at 1.95, Zr at 2.14, Zr at 2.21 Å"}, {"atom": "O55", "spin": 0.48, "from_the_added_atom_angstrom": 4.0, "bonds": "Zr at 2.15, Zr at 2.19, Zr at 2.23 Å"}], "other_minima": [{"uncorrected_energy_over_this_in_hse06_ev": 0.6, "unpaired_electrons": 1, "carriers": "on or beside the defect"}, {"uncorrected_energy_over_this_in_hse06_ev": 0.96, "unpaired_electrons": 1, "carriers": "on or beside the defect"}], "unpaired_electrons_tried_in_either_method": [1], "starts": {"HSE06": 4, "r²SCAN": 8}, "largest_force_ev_per_angstrom": 0.01, "relaxed_positions_of_atoms_that_moved_over_0.15_angstrom": {"O55": [1.22, 1.19, 8.52], "Zr103": [1.22, 2.26, 6.65]}}, {"charge": "0", "unpaired_electrons": 0, "lowest_of_the_charges_tried_at_fermi_levels": "above 0.99 eV and below 4.99 eV", "formation_energy_in_r2scan_ev": -0.22, "bonds_of_the_added_Hf": "O at 2.06, O at 2.10, O at 2.13, O at 2.13, O at 2.14, O at 2.18, O at 2.19 Å", "unpaired_electrons_tried_in_either_method": [0], "starts": {"HSE06": 1, "r²SCAN": 9}, "largest_force_ev_per_angstrom": 0.01, "relaxed_positions_of_atoms_that_moved_over_0.15_angstrom": {"Al20": [0.99, 9.08, 2.54], "O24": [4.2, 8.19, 1.93], "O59": [1.66, 7.57, 2.06], "O63": [10.32, 7.09, 3.34]}}, {"charge": "−1", "unpaired_electrons": 1, "carriers": "some trapped elsewhere in the film", "lowest_of_the_charges_tried_at_fermi_levels": "above 4.99 eV", "formation_energy_in_r2scan_ev": 3.85, "correction_included_in_hse06_ev": 0.02, "bonds_of_the_added_Hf": "O at 2.06, O at 2.09, O at 2.12, O at 2.13, O at 2.15, O at 2.17, O at 2.19 Å", "atoms_with_most_spin": [{"atom": "Zr104", "spin": 0.28, "from_the_added_atom_angstrom": 5.7, "bonds": "O at 1.99, O at 2.00, O at 2.02, O at 2.09, O at 2.09 Å"}, {"atom": "Zr101", "spin": 0.23, "from_the_added_atom_angstrom": 5.3, "bonds": "O at 2.07, O at 2.07, O at 2.17, O at 2.20, O at 2.23, O at 2.27, O at 2.34 Å"}, {"atom": "Zr97", "spin": 0.11, "from_the_added_atom_angstrom": 4.2, "bonds": "O at 2.09, O at 2.12, O at 2.14, O at 2.17, O at 2.18, O at 2.19, O at 2.37 Å"}], "other_minima": [{"uncorrected_energy_over_this_in_hse06_ev": 0.67, "unpaired_electrons": 1}], "unpaired_electrons_tried_in_either_method": [1], "starts": {"HSE06": 3, "r²SCAN": 9}, "largest_force_ev_per_angstrom": 0.022, "relaxed_positions_of_atoms_that_moved_over_0.15_angstrom": {"O27": [1.71, 5.64, 0.78], "O59": [1.87, 7.59, 2.21]}}]}